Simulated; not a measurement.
{"formula": "Rb2NaCeF6", "space_group": "I4/m", "property": "relaxed structure and formation energy", "method": {"name": "r²SCAN+U (U = 1 eV on Ce)", "program": "dft", "known_error": "On oxides and halides of Ce and uranium in our tests, it missed measured formation enthalpies by 0.04 eV per atom on average."}, "notes": ["A learned potential took the relaxation's first steps, and DFT finished it. No distortion of lower symmetry was looked for, except any that an order of spins or orbitals brings, so the crystal may be unstable against one.", "The hull is built from a list of measured and predicted phases of these elements, in the same method. Most of those were relaxed by a learned potential and then loosely by DFT, which in a few left the potential's cell as it was.", "The energies of the metals with a U, and of O₂, F₂ and Cl₂, each have a shift that is fitted to measured formation enthalpies.", "In our tests on fluorides of Cr and Co, the method favoured the metal's higher valence by about 0.2 eV per metal atom, which bears on the energy above the hull.", "A label such as F1 counts that element's sites, in the structure's order.", "The formation energy is relative to bcc Rb, bcc Na, Ce's fitted energy and F₂'s fitted energy.", "The electrons with a U may settle in several states, and this is the lowest that a search found in this cell. The moment on Ce is the spin alone, without the orbital moment, which opposes the spin and is usually larger.", "In our tests on UO₂, CeO₂ and CeF₃, the gap in r²SCAN+U was about 1 to 3 eV too narrow (against the measured gaps in Chen and Kaltsoyannis, J. Phys. Chem. C 126, 11426, 2022; Lukens et al., Chemical Science, 2023; and Itoh et al., Journal of Luminescence, 2009).", "r²SCAN+U can choose the wrong magnetic order, or give one to a crystal that really has none."], "caution": "Some of these results are doubtful; see the notes after them.", "structure": {"cell": {"a": 6.321, "c": 9.183}, "sites": [["Rb", "4d", 0, 0.5, 0.25], ["Na", "2a", 0, 0, 0], ["Ce", "2b", 0, 0, 0.5], ["F", "4e", 0, 0, 0.2503], ["F", "8h", 0.1957, 0.3039, 0]], "relaxed_in": "r²SCAN+U (U = 1 eV on Ce)", "before_relaxation": {"source": "a guess, made by putting other elements into another crystal's structure, and relaxing or resizing it with learned potentials", "space_group": "I4/m", "cell": {"a": 6.349, "c": 9.094}, "sites": [["Rb", "4d", 0, 0.5, 0.25], ["Na", "2a", 0, 0, 0], ["Ce", "2b", 0, 0, 0.5], ["F", "4e", 0, 0, 0.2492], ["F", "8h", 0.2051, 0.2938, 0]]}}, "values": {"formation_energy_eV_per_atom": -3.535, "energy_above_hull_meV_per_atom": 33, "band_gap_eV": 2.39, "gap_is_direct": true, "least_direct_gap_eV": 2.39, "density_g_per_cm3": 4.06, "volume_Å3_per_atom": 18.34, "magnetic_order": "ferromagnetic", "kind_of_order_is_decided_in_this_method": false, "net_moment_μB_per_formula_unit": 1.0, "dimensions_of_bonding": 3, "is_polar": false, "nearest_neighbours_Å": {"Na–F": 2.28, "Ce–F": 2.29, "Rb–F": 2.89}, "neighbours": {"Rb": "12 F (4 at 2.89, 4 at 3.16 and 4 at 3.56 Å) [distorted RbF₁₂ cuboctahedron]", "Na": "6 F (4 at 2.28 and 2 at 2.30 Å) [NaF₆ octahedron]", "Ce": "6 F at 2.29 Å [CeF₆ octahedron]", "F1": "1 Ce at 2.29 Å, 1 Na at 2.30 Å and 4 Rb at 3.16 Å", "F2": "1 Na at 2.28 Å, 1 Ce at 2.29 Å and 4 Rb (2 at 2.89 and 2 at 3.56 Å)"}, "shortest_distances_of_other_pairs_Å": {"Rb–Na": 3.91, "Rb–Ce": 3.91}, "lowest_mixture_of_other_formulas": [{"formula": "Rb2CeF5", "space_group": "Pnma", "share_of_atoms": 0.8, "formation_energy_eV_per_atom": -3.719, "structure_is_from": "Alexandria"}, {"formula": "NaF", "space_group": "Fm-3m", "share_of_atoms": 0.2, "formation_energy_eV_per_atom": -2.962, "structure_is_from": "the Materials Project"}], "energy_above_that_mixture_meV_per_atom": 33}, "notes_on_the_results": {"notes": ["The lowest orders that were compared lie within 1 meV per magnetic atom of each other, so in this method the crystal would order only below about 10 K, if at all, unless other pairs of spins couple more strongly.", "Through its 6 F, Na shares corners with 6 Ce. Through its 6 F, Ce shares corners with 6 Na. That count leaves out Rb.", "Another structure of this formula, one from the Materials Project in space group Fm-3m, lies 9 meV per atom above the crystal.", "The relaxed crystal is itself among the listed phases, one built by analogy with a form of Rb₂NaHoF₆.", "The magnetic order is undecided, since the lowest states are too close to rank with confidence.", "Occupations of the f shells' natural orbitals, out of 1 for each spin, with U = 1 eV on Ce: Ce, majority 1.00, 0.03 × 3, 0.01 × 3 and minority 0.03 × 3, 0.01 × 3, 0.00.", "The band gap is direct, at the zone-boundary point k = (0.5, 0, 0.5). Both edges of the gap belong to the majority spin. The valence bands are as high at the zone-boundary point k = (0.5, 0.5, 0.5), to within 0.01 eV. Here k is in the reciprocal axes of the conventional cell."]}, "run_times": {"relaxation_and_ground_state": ["The learned potential PET-MAD, first guess at the structure, which DFT may not use (10 atoms): 16 s on 4 vCPUs (AMD EPYC).", "r²SCAN+U single point, 9 runs: from 10 s (10 atoms, 3×3×3 k-mesh, spin-polarised, light settings) to 84 s (10 atoms, 6×6×6 k-mesh, spin-polarised) on 4 vCPUs (Intel Xeon), summing to 5.3 min.", "r²SCAN+U single point, 5 runs (spin-polarised): from 16 s to 80 s (both of those: 40 atoms, 16 k-points, light settings) on 16 vCPUs (Intel Xeon), summing to 4.0 min.", "r²SCAN+U search for the lowest filling of the orbitals, 2 runs (10 atoms, 16 k-points, spin-polarised, light settings): 14 s each on 4 vCPUs (Intel Xeon).", "r²SCAN+U relaxation (10 atoms, 4×4×4 k-mesh, spin-polarised, 6 steps): 44 s on 16 vCPUs (Intel Xeon).", "r²SCAN+U single point with band energies, 2 runs (10 atoms, 6×6×6 k-mesh, spin-polarised): 18 s (bands at 30 k-points) and 21 s (bands at 63 k-points) on 16 vCPUs (Intel Xeon).", "Together these used 1.8 vCPU-hours."]}}